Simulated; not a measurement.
{"formula": "Sc6FeSb2", "space_group": "P-62m", "property": "phonon-limited electrical resistivity", "method": {"name": "An attempt at harmonic phonons and their coupling to the electrons by linear response in r²SCAN, without spin–orbit coupling, and then at the Boltzmann equation, whose result our own script scales to the converged plasma energy", "program": "dft", "known_error": "In our tests it gave 0.35 to 1.6 times the measured resistivities of 37 compounds, and typically 0.85 times."}, "notes": ["The remaining notes are on the crystal's structure and ground state.", "r²SCAN puts the magnetic metals Cr, Fe and Co too low in energy beside many of their compounds, so one that has been made can seem unstable, most of all where that element is among its competing phases.", "r²SCAN can give a metal moments that are too large, or that the real one lacks, and can choose the wrong order."], "caution": "Some of these results are doubtful; see the notes after them.", "values": {"resistivity_300K_microohm_cm": null}, "structure": {"cell": {"a": 7.645, "c": 3.948}, "sites": [["Sc", "3f", 0.3914, 0, 0], ["Sc", "3g", 0.7636, 0, 0.5], ["Fe", "1a", 0, 0, 0], ["Sb", "2d", "1/3", "2/3", 0.5]], "relaxed_in": "r²SCAN", "starting_structure": "a measured one from the Crystallography Open Database"}, "ground_state": {"method": "r²SCAN", "program": "dft", "energy_above_hull_meV_per_atom": 19, "magnetic_order": "ferromagnetic"}, "notes_on_the_results": {"notes": ["No value is given. The ground state has moments, which a run in PBEsol didn't keep, and this calculation is of the crystal without them.", "The run's numbers follow all the same. They may be far off.", "The DFT code relaxed the crystal again in r²SCAN, where its volume is 1.8% smaller. Linear response gave its harmonic phonons and their coupling to the electrons, on a mesh that stands for a supercell 12 Å wide. The electrons' smearing of 0.4 eV, with which the phonons were calculated, can hide a weak charge-density wave. For the sums over the Fermi surface, the phonons and their coupling were interpolated onto a much denser mesh.", "By the Boltzmann equation, phonons give a perfect crystal 400 μΩ cm at 300 K, as the inverse of its mean conductivity. It is 437 in the plane of a and b, and 343 along c.", "Carriers, in r²SCAN: a plasma energy of 2.09 eV, 1.05 states per eV per atom at the Fermi level, and a root mean square speed of 0.19 × 10⁶ m/s. The plasma energy is a root mean square over directions. It is 1.99 in the plane of a and b, and 2.28 along c. The density of states is averaged over much less than 0.1 eV, and a mean over that range differs from it.", "Scattering: λ = 1.66, and λ_tr = 1.61 with each collision counted by how much it turns the current. Half of λ_tr comes from phonons under 6.4 meV. The lifetime, by Drude's formula, is 2.80 fs.", "In μΩ cm, the resistivity is 1207 λ_tr over the square of the plasma energy in eV, times 0.98 for how fully 300 K excites the phonons, and times 0.91 for the rest: the current favours the states that scatter least, and the bands change within kT of the Fermi level. With only the temperature and the phonons' excitation changed, as in Ziman's formula, it rises by 0.345% per K at 300 K, and falls to 85.6 μΩ cm at 77 K, where that formula errs high. Half of the resistivity at 77 K comes from phonons under 6.0 meV.", "The mean free path, weighted by the current, is 0.778 nm. That is so short that a real crystal's resistivity would begin to saturate, below this value. A square wire 8 nm wide along c, the best of three directions at right angles, would have 367 μΩ cm, if its walls scatter every electron diffusely. Wires in other directions may differ: in our two tests on cubic metals, they gave up to 7% more in NiAl, and about twice as much in ReO₃.", "By Drude's formula, the resistivity is scaled from the plasma energy on the Fermi surface's mesh to the converged one. The mean free path isn't scaled, and its change with the mesh isn't given. With an eighth of the points on the mesh for the Fermi surface, the resistivity comes out within 1%, and the wire's differs by 1%. The full mesh's density of states is within 3% of the converged one. The phonons' own mesh wasn't refined. At q = (0, 0, 0.5) and q = (0.5, 0, 0.5) in the reciprocal axes of the cell that is given, where a distortion would double the primitive cell, the phonons are merely interpolated, so an instability there could be missed.", "Its λ is over 1.3, and one so large is often overstated. In our test, three compounds with one got about two to four times the λ that measurements give. The resistivity rises with λ. Spin fluctuations are left out, and if they are strong here they would add to the resistivity."]}, "run_times": {"this_property": ["r²SCAN single point, 2 runs (9 atoms): 10 s (54 k-points) and 25 s (637 k-points) on 4 vCPUs (AMD EPYC).", "r²SCAN relaxation (9 atoms, 250 k-points, 6 steps): 42 s on 4 vCPUs (AMD EPYC).", "r²SCAN DFPT electron–phonon coupling with its ground state, Boltzmann resistivity and Eliashberg equations (9 atoms, 324 k-points, 12-point q-mesh, 6,144-point fine k- and q-mesh): 12 min on 60 vCPUs (Intel Xeon).", "Together these used 12 vCPU-hours."]}}